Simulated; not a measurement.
{"formula": "FeBO3", "space_group": "R-3c", "property": "relaxed structure and ground state", "method": {"name": "rVV10", "program": "VASP 6.6.1", "in_general": "The crystal is relaxed with density functional theory in VASP, a plane-wave PAW code, using rVV10, a nonlocal van der Waals functional, with spin. DFT starts from a learned potential's guess (PET-MAD or PET-OMat) where that lies near the starting structure, and from the starting structure too where the guess goes far. A few collinear magnetic orders are tried wherever a moment survives, and the relaxation keeps the starting symmetry unless such an order lowers it. All this is at 0 K, for perfectly ordered crystals, without zero-point energy, spin–orbit coupling or a Hubbard U. VASP gives the energies, forces and stresses, and our own optimiser moves the atoms and the cell, with the stress corrected for the finite cutoff.", "caveats": ["This functional's exchange is a GGA's, which makes a magnetic insulator's gap far too narrow, or closes it. In our test rev-vdW-DF2 gave NiCl₂ 1.0 eV, where HSE06 gave 4.2."]}, "notes": ["This functional's exchange is a GGA's, which makes a magnetic insulator's gap far too narrow, or closes it. In our test rev-vdW-DF2 gave NiCl₂ 1.0 eV, where HSE06 gave 4.2."], "structure": {"cell": {"a": 4.671, "c": 14.607}, "sites": [["Fe", "6b", 0, 0, 0], ["B", "6a", 0, 0, 0.25], ["O", "18e", 0.297, 0, 0.25]], "relaxed_in": "rVV10", "starting_structure": "a measured one from the Crystallography Open Database", "before_relaxation": {"space_group": "R-3c", "cell": {"a": 4.626, "c": 14.493}, "sites": [["Fe", "6b", 0, 0, 0], ["B", "6a", 0, 0, 0.25], ["O", "18e", 0.2981, 0, 0.25]]}}, "values": {"volume_Å3_per_atom": 9.2, "density_g_per_cm3": 4.14, "formation_energy_eV_per_atom": -1.944, "band_gap_eV": 0.7, "least_direct_gap_eV": 0.7, "magnetic_order": "antiferromagnetic", "net_spin_moment_μB_per_formula_unit": 0.0, "largest_atomic_spin_moment_μB": 3.67}, "measured": ["Measured at an unlisted temperature: a = 4.626 Å and c = 14.493 Å (Diehl, Solid State Communications, 1975; COD 1511131). The relaxed volume is 2.8% larger. In the measured cell, the relaxed fractional coordinates put every atom within 0.01 Å of its measured place."], "notes_on_the_results": {"notes": ["Relaxed FeBO₃: space group R-3c, 10 atoms in the primitive cell, 9.20 Å³ per atom, 4.14 g/cm³", "Neighbours: Fe has 6 O at 2.05 Å [FeO₆ octahedron]. B has 3 O at 1.39 Å. O has 1 B at 1.39 Å and 2 Fe at 2.05 Å. The shortest Fe–Fe distance is 3.63 Å.", "Formation energy: −1.944 eV per atom, from ferromagnetic bcc Fe (space group Im-3m), α-rhombohedral B (space group R-3m) and O₂ molecules.", "Magnetism: undecided, since the states that were compared may fill their orbitals differently. The results here are for the one that ends lowest, which is antiferromagnetic, with no net moment. Spins are opposed in all of the Fe–Fe pairs at 3.63 Å and in none at 4.67 Å. The spins form alternating (001) layers, 2.4 Å apart. The moments within atomic spheres, whose radii are about 0.4 of each atom's shortest bond and so grow with it, are Fe ±3.67 μB.", "This is the lowest state found from 17 collinear starts. On one structure close to the final one, rougher runs with fewer k-points give the states these energies in meV per Fe, by the share of Fe–Fe pairs that are opposed: this order (all at 3.63 Å and none at 4.67 Å), −290; 2/3 at 3.63 Å and 2/3 at 4.67 Å, −209; half at 3.63 Å and 2/3 at 4.67 Å, −187; half at 3.63 Å and none at 4.67 Å, −170; parallel, 0. With each relaxed and with the full k-points, this state lies 280 meV per Fe below parallel spins. The list leaves out further states, from −143 up. In the list, the state at 0 is a metal.", "The starting symmetry leaves electrons in a partly filled degenerate level, so strains that split it were tried too, and led to this state. Parallel spins weren't found with it split alike, so the difference between the two isn't a coupling of spins alone, and isn't counted as one.", "Band gap (rVV10): 0.70 eV, direct, at the zone-boundary point k = (0.5, 0, 0.5). Here k is in the reciprocal axes of the conventional cell."]}, "run_times": {"this_calculation": ["VASP, rVV10 single point, 17 runs (10 atoms): from 28 s (196 k-points, light settings) to 3.5 min (675 k-points, spin-polarised) on 16 vCPUs, summing to 22 min.", "VASP, rVV10 single point, 8 runs (20 atoms, spin-polarised, light settings): from 68 s (54 k-points) to 2.0 min (100 k-points) on 32 vCPUs, summing to 13 min.", "The learned potential PET-OMat, finite-difference Hessian to precondition DFT's relaxation, 8 runs (10 atoms): 7 to 10 s each on 4 vCPUs (Intel Xeon), summing to 63 s.", "VASP, rVV10 relaxation, 8 runs (10 atoms): from 58 s (245 k-points, 3 steps) to 11 min (480 k-points, spin-polarised, 3 steps) on 16 vCPUs, summing to 38 min.", "VASP, rVV10 single point with band energies (10 atoms, 245 k-points, bands at 750 k-points, spin-polarised): 7.1 min on 16 vCPUs (AMD EPYC).", "Together these used 25 vCPU-hours."]}}